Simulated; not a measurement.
{"formula": "Sc7Al", "space_group": "Fm-3m", "property": "magnetic ground state among collinear orders", "method": {"name": "r²SCAN", "program": "dft", "known_error": "On metals with no moment on V to Ni or in an f shell in our tests, it told rightly whether a magnet has a net moment or is an antiferromagnet in 4 of 7, gave moments to 7 of 18 that have no magnetic order, and made weak magnets' moments several times too large. Its competing phases and elements may have used any of our builds. Put on one zero, their energies agreed within 0.13 meV per atom in nine of ten, but about one magnetic run in fifty ended in another state."}, "values": {"magnetic_order": "none", "kind_of_order_is_decided_in_this_method": true, "net_moment_μB_per_formula_unit": 0.0}, "structure": {"cell": {"a": 9.093}, "sites": [["Sc", "4a", 0, 0, 0], ["Sc", "24d", 0, 0.25, 0.25], ["Al", "4b", 0.5, 0.5, 0.5]], "relaxed_in": "r²SCAN", "starting_structure": "a calculated one from the Alexandria database"}, "ground_state": {"method": "r²SCAN", "program": "dft", "energy_above_hull_meV_per_atom": 110}, "notes_on_the_results": {"notes": ["No lower state came from starting with parallel or opposed spins."]}}